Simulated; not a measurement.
{"formula": "Rb2MnBr3Cl", "space_group": "Ama2", "property": "magnetic ordering temperature, exchange couplings and magnons", "method": {"name": "r²SCAN+U+rVV10 (U = 1.7 eV on Mn) fit to collinear orders' energies, with a classical Monte Carlo", "program": "The DFT code and UppASD 6.0.2", "known_error": "On oxides and fluorides with a U it was mostly too low, and came within a quarter of the measured ordering temperature for 7 of 9 in our first test but only 1 of 11 in a second, where it gave 0.1 to 2 times the measured one, and it was far too high for a ferromagnetic iodide."}, "notes": ["These values belong to the calculated collinear order, which may well not be the real one, and another order would have others.", "The couplings are from the energies of collinear orders, with the relaxed crystal held. 14 runs were made, in cells of up to 28 atoms. The k-meshes have 16 to 32 points.", "The model leaves out anisotropy, which can hold a collinear order against a small gain.", "The Curie–Weiss temperature is much rougher than an ordering temperature, and can have the wrong sign where couplings compete.", "A coupling's neighbours are the number of such pairs that an atom of its first site has, on average.", "With the same couplings, quantum spins S would have mean-field and Curie–Weiss temperatures (S + 1)/S times as large as these classical ones.", "With a U the couplings and magnons may still be too strong. Classical spins order too low, which can hide that in the temperature.", "The remaining notes are on the crystal's structure and ground state.", "In our tests on five chlorides and bromides, the gap in r²SCAN with a U was up to 1.5 eV too narrow.", "r²SCAN+U+rVV10 can choose the wrong magnetic order, or give one to a crystal that really has none."], "caution": "Some of these results are doubtful; see the notes after them.", "structure": {"cell": {"a": 10.973, "b": 10.905, "c": 8.063}, "sites": [["Rb", "4a", 0, 0, 0], ["Rb", "4b", 0.25, 0.202, 0.4272], ["Mn", "4b", 0.25, 0.2861, 0.9366], ["Br", "4b", 0.25, 0.0782, 0.7981], ["Br", "8c", 0.0595, 0.2983, 0.1114], ["Cl", "4b", 0.25, 0.436, 0.7232]], "relaxed_in": "r²SCAN+U+rVV10 (U = 1.7 eV on Mn)", "starting_structure": "a calculated one, made by putting other elements into a structure from the Materials Project or the Crystallography Open Database and relaxing it with the learned potential PET-OMat"}, "values": {"curie_temperature_K": null, "mean_field_temperature_K": null, "curie_weiss_temperature_K": -0.74, "model_keeps_the_order": false, "magnon_bandwidth_meV": null, "mean_spins_with_what_they_induce_μB": {"Mn": 5.0}, "chief_couplings": [{"pair": "Mn–Mn", "distance_Å": 6.78, "neighbours": 2, "J_meV": -0.05}, {"pair": "Mn–Mn", "distance_Å": 6.78, "neighbours": 2, "J_meV": -0.03}, {"pair": "Mn–Mn", "distance_Å": 6.85, "neighbours": 4, "J_meV": 0.0}, {"pair": "Mn–Mn", "distance_Å": 7.2, "neighbours": 2, "J_meV": 0.0}]}, "ground_state": {"method": "r²SCAN+U+rVV10", "program": "dft", "energy_above_hull_meV_per_atom": 43, "magnetic_order": "ferromagnetic", "kind_of_order_is_decided_in_this_method": false}, "notes_on_the_results": {"notes": ["They are fitted to E = −Σ J e·e over pairs of unit vectors, so a positive J favours parallel spins. There are 6 couplings, out to 8.3 Å, which take in those of longer bonds. Of the couplings, 2 are too small to tell from none, and taken as none. The fit misses the energies by 0.00 meV per spin, where those energies span 0.19 meV per spin. One of the orders lies 0.19 meV per spin below the calculated order.", "All of one atom's couplings add up to: Mn −0.19 meV.", "Cooled in UppASD, the model ends in another collinear order, 0.19 meV per spin below this order. In that state the Mn–Mn pairs at 6.78 Å that are parallel in this order have a mean cosine of −1.00, and the Mn–Mn pairs at 6.85 Å that are parallel in this order have a mean cosine of −1.00.", "In a classical Monte Carlo (UppASD) the cooled state orders at 0.41 K, against 0.70 K in mean field. Since that state isn't the collinear order that was calculated, neither of its temperatures is given as a value.", "The remaining notes are on the crystal's structure and ground state.", "The magnetic order is undecided, since the lowest states are too close to rank with confidence.", "The gap depends on the order: in r²SCAN+U+rVV10 and on the same k-points, another state, with opposed spins and no net moment, has a gap that is 0.22 eV wider."]}, "run_times": {"this_property": ["r²SCAN+U+rVV10 single point, 13 runs (spin-polarised): from 11 s to 29 s (both of those: 28 atoms, 16 k-points) on 16 vCPUs (Intel Xeon), summing to 4.2 min.", "r²SCAN+U+rVV10 single point (14 atoms, 32 k-points, spin-polarised): 27 s on 4 vCPUs (Intel Xeon).", "UppASD, classical Heisenberg Monte Carlo temperature scan with the model's ground state (2 spins and 10 couplings per cell, supercells of some thousands of spins): 28 s on 16 vCPUs (Intel Xeon).", "Together these used 77 vCPU-minutes."]}}